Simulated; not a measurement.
{"formula": "SrAg2TiS4", "space_group": "I222", "property": "refractive index and optical absorption", "method": {"name": "r²SCAN by independent particles, moved to HSE06's gap, without excitons, local fields, phonons or spin–orbit coupling", "program": "dft", "known_error": "In our tests on 54 crystals with direct gaps over 1.2 eV, it missed the refractive index measured below the gap by 3% on average, while Abbe numbers were about a quarter too high, and absorption near the edge was often only half the measured."}, "notes": ["The onsets share the error of HSE06's gap. In our tests on nine compounds of Cu with an early transition metal, HSE06 was usually too wide, by 0.3 eV on average, and in two such oxides of Ag it was within 0.25.", "Coordinates of k are in the reciprocal axes of the conventional cell.", "The remaining notes are on the crystal's structure and ground state.", "r²SCAN puts Cu's and Ag's filled d levels too high, so such a compound's gap is typically 0.6 to 1.1 eV too narrow, and can close."], "caution": "Some of these results are doubtful; see the notes after them.", "values": {"refractive_index_at_long_wavelengths": 2.72, "electronic_permittivity": 7.41, "refractive_index_at_589_nm": 2.94, "refractive_index_at_589_nm_by_polarisation": {"along a": 3.02, "along b": 3.17, "along c": 2.62}, "birefringence_at_long_wavelengths": 0.026, "birefringence_at_589_nm": 0.55, "abbe_number": null, "onset_of_direct_absorption_at_1_per_μm_eV": 1.03, "onset_above_band_gap_eV": 0.01, "onset_of_direct_absorption_at_10_per_μm_eV": 2.26, "direct_absorption_at_589_nm_per_μm": 6.3, "efficiency_of_an_ideal_solar_cell_0.5_μm_thick_by_direct_absorption_percent": 30.5}, "structure": {"cell": {"a": 6.631, "b": 7.078, "c": 7.799}, "sites": [["Ag", "4i", 0, 0, 0.3118], ["Sr", "2b", 0.5, 0, 0], ["Ti", "2d", 0, 0.5, 0], ["S", "8k", 0.1899, 0.3065, 0.1687]], "relaxed_in": "r²SCAN", "starting_structure": "a calculated one from the Alexandria database"}, "ground_state": {"method": "r²SCAN", "program": "dft", "energy_above_hull_meV_per_atom": 17, "magnetic_order": "none"}, "notes_on_the_results": {"notes": ["Every transition is moved up by 0.64 eV, which makes the least direct gap 1.02 eV, as in HSE06. That is also its band gap.", "The transition across r²SCAN's least direct gap, at the zone-boundary point k = (0, 0, 1), is weak: its Kane energy 2|p|²/m is 0.59 eV, as a mean over polarisations (0.00 along a, 0.00 along b and 1.8 along c). No transition at that point up to 3.0 eV higher has a mean Kane energy of 1 eV.", "Some polarisation reaches 1 per μm at 1.02 eV, and at 1.36 eV all of them do, a spread of 0.35 eV. By axis, it is first reached at 1.36 eV along a, 1.30 eV along b and 1.02 eV along c.", "Up to 8 eV, the mean ε₂, smoothed, has peaks of 4.5 at 3.0 eV and 8.7 at 4.8 eV.", "Light of 589 nm lies above the direct gap, so the index there is the real part of a complex one, which we haven't tested and which can change fast with the wavelength. The mean index rises by 0.0616 from 656 to 486 nm, for an Abbe number of 31.6, which doesn't count, since the crystal absorbs at or near those wavelengths.", "Sunlight (AM1.5G) offers 47.4 mA/cm² above the band gap of 1.02 eV, of which a film 500 nm thick on a mirror, with no reflection at its front, absorbs 45.8. With only the radiative loss of a perfect absorber with that gap, a film's efficiency would be 30.5%. That is as uncertain as the absorption near the edge.", "The shift exceeds the gap that it corrects, so the strength of the absorption near the edge is uncertain."]}, "run_times": {"this_property": ["HSE06 single point with band energies (8 atoms, 96 k-points, bands at 3 k-points): 23 s on 16 vCPUs (AMD EPYC).", "r²SCAN single point with independent-particle optics, 2 runs (8 atoms, 192 k-points): 24 s (1 k-point for the optics, 21 empty bands) and 7.5 min (45 empty bands) on 4 vCPUs (AMD EPYC).", "Together these used 38 vCPU-minutes."]}}